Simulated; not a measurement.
{"material": "P6₃/m Si₃N₄(0001) on Fm-3m NiSi₂(111)", "what": "A dielectric film's permittivity, and the inverse capacitance of its ideal interface, calculated in r²SCAN+rVV10", "check_against_measurements": "The interface capacitance from this method failed its check against measurements, so it is only an ideal, abrupt interface's and shouldn't be taken for a real device's. On six measured capacitors it did worse than guessing, being about 60 m²/F too low for two of amorphous Al₂O₃, for which sapphire stood in, and from 7 too low to 9 too high for the others. The permittivities were far better than guessing, but also missed the bars that were set beforehand: the static one through a few crystals with soft modes, and the electronic one narrowly.", "cell": {"method": "Both lattices are from r²SCAN+rVV10 in VASP, and the electrode is strained to fit the film. This is the pair's smallest fit, whose faces needn't be those that would grow. The learned potential PET-MAD, with D3's dispersion, relaxed 32 placings and chose the endings and how the two lie. r²SCAN+rVV10 in our DFT code then relaxed the stack to 0.01 eV/Å, within any symmetry that it nearly had, and with the electrode's last 3 Å held where that potential left it. The DFT runs have no spin. It wasn't searched for unstable modes, and nothing tests whether the two would react.", "film": {"bulk_lattice_lengths_A": [7.597, 7.597, 2.903], "atoms": 105, "thickness_between_outer_atoms_A": 20.7, "plane_at_the_interface_before_relaxing": "3 Si and 4 N"}, "electrode": {"bulk_lattice_lengths_A": [5.375, 5.375, 5.375], "atoms": 48, "thickness_between_outer_atoms_A": 10.9, "plane_at_the_interface_before_relaxing": "4 Si", "strain_in_the_plane": "−0.1% and −0.1%"}, "shortest_distance_across": "1.78 Å, from the electrode's Si to the film's N"}, "definitions": "The permittivity is along the film's normal. For a film of thickness t, 1/C per area is t/(ε ε₀) plus this one interface's inverse capacitance, and a capacitor's other interface adds its own. t counts from where the film would begin if all its atoms had the density of its middle, and each Å by which that plane is moved into the film adds 11.29/ε m²/F. A negative value only means that the film acts thinner than t. The added oxide thickness is the same quantity in Å of SiO₂. The electrode's imperfect screening is included. A small part of that, the Fermi level's rise within its bands, was worked out from its levels outside the program. Here t counts from 0.85 Å above the electrode's highest atom. Our DFT code's own output counts t from the input's dielectric_boundary, midway between the two sides, and lacks that small part, so it prints another value.", "with_relaxed_ions": {"method": "r²SCAN+rVV10, on 4×4 k-points with 0.15 eV of Gaussian smearing. A charged sheet over the film draws in 3×10¹² electrons per cm², and the values come from a straight line through the potential's change in the film. The ions relax in its field, at 0 K, with the film free along its normal and in shear but clamped in its plane. Constant forces cancel those that the first relaxation left.", "program": "Our DFT code (PAW, 500 eV)", "known_error": "The permittivity was a median of 4% from measurements at room temperature, on 39 crystals, but four of the five measured above 30 came out 18 to 110% too high. The inverse capacitance failed its check, and in trials on about 40 stacks a thicker film, a tighter relaxation or an electrode's finer k-mesh moved it by up to 0.8 m²/F, but for one that then fell into another structure.", "errors_from_the_lines_bend_and_any_leak_alone": {"permittivity": 0.02, "inverse_capacitance_m2_per_F": 0.03}, "static_permittivity": 7.78, "inverse_interface_capacitance_m2_per_F": 1.0, "added_oxide_thickness_A": 0.3}, "with_frozen_ions": {"method": "r²SCAN+rVV10, on 4×4 k-points with 0.15 eV of Gaussian smearing. A charged sheet over the film draws in 3×10¹² electrons per cm², and the values come from a straight line through the potential's change in the film. The ions are frozen.", "program": "Our DFT code (PAW, 500 eV)", "known_error": "The permittivity was 5% too high on average, against 36 measured crystals. This inverse capacitance wasn't compared with measurements. A k-mesh twice as fine moved it by up to 0.3 m²/F on ten electrodes. VASP repeated it within 0.5 on five of the six stacks that had a value in both codes.", "errors_from_the_lines_bend_and_any_leak_alone": {"permittivity": 0.01, "inverse_capacitance_m2_per_F": 0.1}, "electronic_permittivity": 4.1, "inverse_interface_capacitance_m2_per_F": 0.8, "added_oxide_thickness_A": 0.3}, "bulk_crystal": {"method": "The dielectric response of the film's bulk crystal in r²SCAN+rVV10, along the film's normal, at 0 K and in a fixed cell", "program": "our DFT code", "known_error": "Against measurements, the electronic value was 5% too high on average (41 crystals). The static one was a median of 5% off (43), but up to 60% too high where a mode is soft, and over three times too high in rutile.", "pressure_at_this_lattice_GPa": 0.1, "static_permittivity": 7.77, "electronic_permittivity": 4.09}, "structure": {"about": "As relaxed above. The first 105 atoms are the film's.", "cell_in_the_plane_A": [[7.597, 0.0], [-3.799, 6.579]], "symbols": "Si Si Si N N N N Si Si Si N N N N Si Si Si N N N N Si Si Si N N N N Si Si Si N N N N Si Si Si N N N N Si Si Si N N N N Si Si Si N N N N Si Si Si N N N N Si Si Si N N N N Si Si Si N N N N Si Si Si N N N N Si Si Si N N N N Si Si Si N N N N Si Si Si N N N N Si Ni Si Si Ni Si Si Ni Si Si Ni Si Si Ni Si Si Ni Si Si Ni Si Si Ni Si Si Ni Si Si Ni Si Si Ni Si Si Ni Si Si Ni Si Si Ni Si Si Ni Si Si Ni Si", "positions_A": "0.03 2.71 38.55; -1.47 5.20 38.55; 1.44 5.25 38.55; 0.00 4.39 39.02; 1.40 1.93 38.80; 4.77 4.40 38.80; 5.23 0.25 38.80; 3.98 3.91 37.40; 5.19 1.18 37.40; 2.22 1.49 37.40; 3.80 2.19 37.36; 2.35 4.55 37.30; -1.03 2.26 37.30; -1.32 6.34 37.30; -0.18 2.66 35.83; -1.41 5.41 35.83; 1.59 5.09 35.83; 0.00 4.39 35.88; 1.38 1.92 35.88; 4.77 4.42 35.88; 5.25 0.24 35.88; 4.00 3.91 34.42; 5.18 1.16 34.42; 2.21 1.51 34.42; 3.80 2.19 34.41; 2.41 4.61 34.39; -1.01 2.19 34.39; -1.40 6.36 34.39; -0.20 2.67 32.94; -1.38 5.42 32.94; 1.59 5.07 32.94; 0.00 4.39 32.95; 1.38 1.96 32.96; 4.81 4.40 32.96; 5.21 0.21 32.96; 4.01 3.91 31.50; 5.18 1.15 31.50; 2.21 1.52 31.50; 3.80 2.19 31.50; 2.43 4.61 31.50; -1.02 2.17 31.50; -1.41 6.37 31.50; -0.21 2.67 30.05; -1.38 5.43 30.05; 1.59 5.06 30.05; 0.00 4.39 30.05; 1.37 1.97 30.05; 4.82 4.40 30.05; 5.21 0.20 30.05; 4.01 3.91 28.60; 5.18 1.15 28.60; 2.21 1.52 28.60; 3.80 2.19 28.60; 2.43 4.61 28.60; -1.02 2.17 28.60; -1.41 6.37 28.60; -0.21 2.67 27.14; -1.38 5.43 27.14; 1.59 5.06 27.14; 0.00 4.39 27.14; 1.37 1.97 27.15; 4.82 4.41 27.15; 5.21 0.20 27.15; 4.01 3.91 25.70; 5.18 1.15 25.70; 2.21 1.52 25.70; 3.80 2.19 25.70; 2.43 4.61 25.69; -1.02 2.17 25.69; -1.40 6.37 25.69; -0.21 2.67 24.24; -1.38 5.42 24.24; 1.59 5.06 24.24; 0.00 4.39 24.24; 1.37 1.96 24.24; 4.81 4.41 24.24; 5.21 0.21 24.24; 4.00 3.91 22.80; 5.19 1.16 22.80; 2.21 1.51 22.80; 3.80 2.19 22.80; 2.42 4.61 22.78; -1.01 2.18 22.78; -1.40 6.36 22.78; -0.18 2.67 21.33; -1.39 5.40 21.33; 1.58 5.08 21.33; 0.00 4.39 21.31; 1.39 1.95 21.34; 4.79 4.40 21.34; 5.22 0.23 21.34; 3.95 3.90 19.91; 5.20 1.21 19.91; 2.25 1.47 19.91; 3.80 2.19 19.89; 2.38 4.61 19.87; -0.99 2.21 19.87; -1.39 6.34 19.87; -0.16 2.55 18.37; -1.50 5.44 18.37; 1.67 5.16 18.37; 0.00 4.39 18.32; 1.42 1.89 18.48; 4.73 4.41 18.48; 5.26 0.28 18.48; -3.80 6.58 6.00; 1.90 5.48 6.76; 3.80 4.39 7.48; 1.90 5.50 9.04; 3.77 4.39 9.84; -3.80 6.58 10.63; 3.77 4.39 12.16; -3.80 6.58 12.97; 1.95 5.43 13.74; -3.80 6.58 15.36; 2.05 5.28 16.09; 3.99 4.30 16.86; 1.90 3.29 6.00; 0.00 2.19 6.76; 1.90 1.10 7.48; 0.02 2.19 9.04; 1.91 1.07 9.84; 1.88 3.27 10.61; 1.91 1.06 12.16; 1.85 3.25 12.93; -0.07 2.18 13.74; 1.86 3.17 15.23; -0.25 2.16 16.09; 1.87 1.30 16.86; 0.00 6.58 6.00; -1.90 5.48 6.76; 0.00 4.39 7.48; -1.91 5.47 9.04; 0.00 4.39 9.80; 0.03 6.57 10.61; 0.00 4.39 12.12; 0.06 6.55 12.93; -1.88 5.55 13.74; 3.92 0.03 15.23; -1.80 5.71 16.09; 0.00 4.39 16.46; -1.90 3.29 6.00; 3.80 2.19 6.76; 5.70 1.10 7.48; 3.80 2.19 9.05; 5.71 1.12 9.84; -1.90 3.32 10.61; 5.72 1.12 12.16; -1.91 3.35 12.93; 3.80 2.19 13.65; 5.61 3.38 15.23; 3.80 2.19 15.93; 5.53 0.97 16.86"}, "run_times": ["structure search with the learned potential PET-MAD and D3 (153 atoms): 605 s on 16 vCPUs (AMD EPYC).", "r²SCAN+rVV10 relaxation of the stack in our DFT code (153 atoms): 133 s on 16 vCPUs (AMD EPYC).", "r²SCAN+rVV10 gating of the stack with frozen ions in our DFT code (153 atoms): 238 s on 16 vCPUs (AMD EPYC).", "r²SCAN+rVV10 gating of the stack with relaxed ions in our DFT code (153 atoms): 763 s on 16 vCPUs (AMD EPYC).", "r²SCAN+rVV10 dielectric response of the bulk crystal in our DFT code (14 atoms): 41 s on 16 vCPUs (AMD EPYC)."]}